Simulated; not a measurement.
{"formula": "ZnNbF6", "space_group": "P-1", "property": "orbital make-up of the electronic states", "method": {"name": "r²SCAN, with Löwdin's projections of the states", "program": "our DFT code", "known_error": "In our tests on 61 crystals, our DFT code and VASP agreed within 0.05 eV on a centre and 1 point on a share nine times in ten, but another choice of orbitals often changes a share by 10 to 60% of itself, and typically moves a centre by 0.1 eV, or by 0.3 for an early metal's d and 0.7 for a metal's p."}, "notes": ["Our DFT code projects the states on free atoms' orbitals, made orthogonal by Löwdin's method, and our own script averages over energy, so counts and shares are approximate.", "A shell's centre is the mean energy of the middle 80% of its filled states, over all its element's atoms, and its marks are the means around their 10% and 90% points. Its count includes its share of the bonds, so a formally empty shell has one too.", "What a shell has below the lowest energy that is counted, as in the 2s bands of N, O and F, is left out, so its count can be short.", "In our tests against measurement (in arXiv:1505.05245 and arXiv:2007.11150), r²SCAN put the d states of Zn and Cd 1.6 to 3.2 eV too high.", "Energies are from the valence-band top, and states are counted down to −12 eV, or −17 for Zn 3d. A shell may have gaps between its marks, so its centre is a mean and needn't be a level. Weight in a distant band can pull a mark far out, and the centre too.", "The shares of the highest filled and the lowest empty state are means over any states that are degenerate with them. Those within 0.3 eV can differ, since a flatter band nearby can outweigh that state.", "The rest of the states lies in shells that aren't named, such as most elements' outer s, or in no orbital, as between the atoms. Most metals' empty p shells aren't projected on, so their neighbours' counts and shares take in part of that weight.", "The remaining notes are on the crystal's structure and ground state.", "r²SCAN can choose the wrong magnetic order, or give one to a crystal that really has none."], "caution": "The crystal's structure or ground state is in some doubt; see the notes after the results.", "structure": {"cell": {"a": 5.103, "b": 5.169, "c": 5.459, "alpha": 63.91, "beta": 64.58, "gamma": 61.88}, "sites": [["Zn", "1a", 0, 0, 0], ["Nb", "1h", 0.5, 0.5, 0.5], ["F", "2i", 0.1434, 0.3682, 0.7448], ["F", "2i", 0.2515, 0.8767, 0.2556], ["F", "2i", 0.363, 0.7434, 0.7594]], "relaxed_in": "r²SCAN", "starting_structure": "a calculated one from the Alexandria database"}, "values": {"filled_shells": {"Zn 3d": {"electrons_per_atom": 9.9, "centre_eV": -6.78, "lower_mark_eV": -8.6, "upper_mark_eV": -4.9}, "Nb 4d": {"electrons_per_atom": 2.5, "centre_eV": -5.65, "lower_mark_eV": -9.2, "upper_mark_eV": -0.1}, "F 2p": {"electrons_per_atom": 5.6, "centre_eV": -6.78, "lower_mark_eV": -8.7, "upper_mark_eV": -5.4}}, "shares_within_0.3_eV_of_the_valence_band_top_percent": {"Nb 4d": 75, "F 2p": 19, "the rest": 6}, "shares_within_0.3_eV_of_the_conduction_band_bottom_percent": {"Nb 4d": 76, "F 2p": 18, "the rest": 6}, "shares_of_the_highest_filled_state_percent": {"Nb 4d": 74, "F 2p": 21, "Zn 3d": 1, "the rest": 5}, "shares_of_the_lowest_empty_state_percent": {"Nb 4d": 77, "F 2p": 14, "the rest": 9}, "other_spins_edge_below_the_valence_band_top_eV": 4.48, "other_spins_edge_above_the_conduction_band_bottom_eV": 0.48, "top_and_bottom_have_opposite_spins": false}, "ground_state": {"method": "r²SCAN", "program": "our DFT code", "energy_above_hull_meV_per_atom": 20, "magnetic_order": "ferromagnetic", "kind_of_order_is_decided_in_this_method": false}, "notes_on_the_results": {"notes": ["The remaining notes are on the crystal's structure and ground state.", "The crystal's relaxation began in space group R-3 with 8 atoms in the primitive cell, and didn't keep that symmetry.", "The magnetic order is undecided, since the lowest states are too close to rank with confidence.", "Without a U, the gap in r²SCAN of a compound with moments on an open d shell can be several times too narrow."]}, "run_times": {"this_property": ["Our DFT code, r²SCAN single point with density of states (8 atoms, 294 k-points, 2,028-point k-mesh for the density of states, spin-polarised): 83 s on 16 vCPUs (Intel Xeon)."]}}